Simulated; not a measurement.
{"material": "amorphous Al₀.₉Y₀.₁O₁.₅ on 4H-SiC", "family": "amorphous insulators on GaN and silicon carbide", "design": {"channel": "4H-SiC", "host": "Al", "guest": "Y", "share": 0.1, "nitrogen": 0}, "what": "one periodic stack of amorphous Al₀.₉Y₀.₁O₁.₅ and 4H-SiC(0001), with two interfaces", "formula": "Al40Y4C120H24O78Si120", "method": "Quenched from the melt with the learned potential PET-MAD, and partly relaxed in r²SCAN with the channel's inner planes held. The barriers use this stack's line-up, HSE06 edges for the channel, and dielectric-dependent PBE0 edges for the vibrating glass. The channel is two mirrored halves, whose backs are capped with hydrogen and face each other across a gap.", "check_against_measurements": {"summary": "Barriers for holes were compared with 18 photoemission values from three groups, mostly of simple oxides on GaN. A change of insulator within one group's values was 0.63 eV off, against 1.03 eV for predicting no change, but among the metal oxides alone it was hardly better than predicting no change. Barriers for electrons failed the same check (1.6 eV off, no better than no change), and oxynitrides, the interface's own dipole and the other properties are unchecked.", "properties": {"barrier for holes": {"bar": "missed, with an error in a change of 0.63 eV, where 0.5 was allowed and predicting no change gives 1.03", "least_change_taken_as_resolved": "0.65 eV"}}, "failed": {"barrier for electrons": "an error in a change of 1.63 eV, against a bar of 0.50 and 1.60 for predicting no change"}}, "known_limit": "Against 12 measured cases on GaN and SiC, ten of this method's conduction edges were within about 0.8 eV, as often high as low. MgO's was about 3 eV too low, and that of an oxide of Al and Ti 1.5 eV too high. So a change in the barrier for electrons between insulators was no better than predicting none.", "caveats": ["By our own rule, a cell is partly crystallised if its cations' strongest Bragg peak is over half a perfect crystal's. Glassy ones have 0.15 to 0.4 of it, and some lie between.", "The hybrid's gaps of these glasses can miss those of real films by about 2 eV either way. Silica's is 9.9 eV against a measured 8.9 (Afanas'ev and Stesmans, 2000), and MgO's barriers on GaN are 2.3 eV for holes and 0.1 for electrons, against a measured 1.2 and 2.8 (Supardan and colleagues, 2019)."], "against_photoemission": "This very pair wasn't compared. In the check's Al₂O₃ on 4H-SiC, the insulator's conduction edge over the channel's valence edge is 0.82 eV below one group's measured value, and the barrier for holes is 0.71 eV above one group's measured value. This design may miss by another amount.", "quench_ps": 13.8, "partly_crystallised": false, "strongest_bragg_peak_of_the_cations": 0.241, "barriers_ev": {"electrons": 1.082, "holes": 2.831}, "r2scan_gap_at_one_k_point_ev": 2.325, "largest_force_left_ev_angstrom": 0.102, "structure_from_learned_potential": {"lattice_angstrom": [[9.228, 5.328, 0.0], [-9.228, 5.328, 0.0], [0.0, 0.0, 44.689]], "sites_fractional": [["Si", 0.0049, 0.5035, 0.6148], ["Si", 0.1581, 0.8265, 0.6117], ["Si", 0.0023, 0.0043, 0.6139], ["Si", 0.1657, 0.3283, 0.6143], ["Si", 0.3359, 0.6718, 0.6125], ["Si", 0.3307, 0.1621, 0.6118], ["Si", 0.499, 0.4983, 0.6141], ["Si", 0.6661, 0.8381, 0.6134], ["Si", 0.4907, 0.9967, 0.6126], ["Si", 0.665, 0.3337, 0.6148], ["Si", 0.8289, 0.6679, 0.6141], ["Si", 0.8294, 0.1713, 0.6143], ["C", 0.1672, 0.6663, 0.5983], ["C", 0.327, 0.9957, 0.5981], ["C", 0.1672, 0.1666, 0.5985], ["C", 0.3318, 0.4996, 0.6005], ["C", 0.5005, 0.8366, 0.5984], ["C", 0.4991, 0.3323, 0.5997], ["C", 0.6627, 0.6676, 0.5997], ["C", 0.8346, 0.0044, 0.6002], ["C", 0.6611, 0.1659, 0.6], ["C", 0.8333, 0.5003, 0.6009], ["C", 0.9953, 0.8339, 0.5993], ["C", 0.0003, 0.3337, 0.6005], ["Si", 0.1666, 0.6663, 0.5566], ["Si", 0.3323, 0.9991, 0.5563], ["Si", 0.1665, 0.1666, 0.5566], ["Si", 0.3329, 0.4997, 0.5575], ["Si", 0.5002, 0.834, 0.5565], ["Si", 0.5002, 0.3334, 0.5571], ["Si", 0.6658, 0.6668, 0.5573], ["Si", 0.8338, 0.001, 0.5574], ["Si", 0.6657, 0.1666, 0.5573], ["Si", 0.8333, 0.4999, 0.5578], ["Si", 0.9988, 0.8335, 0.557], ["Si", 0.0002, 0.3334, 0.5576], ["C", 0.1667, 0.5, 0.5429], ["C", 0.3333, 0.8333, 0.5429], ["C", 0.1667, 1.0, 0.5429], ["C", 0.3333, 0.3333, 0.5429], ["C", 0.5, 0.6667, 0.5429], ["C", 0.5, 0.1667, 0.5429], ["C", 0.6667, 0.5, 0.5429], ["C", 0.8333, 0.8333, 0.5429], ["C", 0.6667, 1.0, 0.5429], ["C", 0.8333, 0.3333, 0.5429], ["C", 0.0, 0.6667, 0.5429], ["C", 0.0, 0.1667, 0.5429], ["Si", 0.1667, 0.5, 0.5005], ["Si", 0.3333, 0.8333, 0.5005], ["Si", 0.1667, 1.0, 0.5005], ["Si", 0.3333, 0.3333, 0.5005], ["Si", 0.5, 0.6667, 0.5005], ["Si", 0.5, 0.1667, 0.5005], ["Si", 0.6667, 0.5, 0.5005], ["Si", 0.8333, 0.8333, 0.5005], ["Si", 0.6667, 1.0, 0.5005], ["Si", 0.8333, 0.3333, 0.5005], ["Si", 0.0, 0.6667, 0.5005], ["Si", 0.0, 0.1667, 0.5005], ["C", 0.1667, 0.6667, 0.4864], ["C", 0.3333, 0.0, 0.4864], ["C", 0.1667, 0.1667, 0.4864], ["C", 0.3333, 0.5, 0.4864], ["C", 0.5, 0.8333, 0.4864], ["C", 0.5, 0.3333, 0.4864], ["C", 0.6667, 0.6667, 0.4864], ["C", 0.8333, 0.0, 0.4864], ["C", 0.6667, 0.1667, 0.4864], ["C", 0.8333, 0.5, 0.4864], ["C", 0.0, 0.8333, 0.4864], ["C", 0.0, 0.3333, 0.4864], ["Si", 0.1667, 0.6667, 0.4442], ["Si", 0.3333, 0.0, 0.4442], ["Si", 0.1667, 0.1667, 0.4442], ["Si", 0.3333, 0.5, 0.4442], ["Si", 0.5, 0.8333, 0.4442], ["Si", 0.5, 0.3333, 0.4442], ["Si", 0.6667, 0.6667, 0.4442], ["Si", 0.8333, 0.0, 0.4442], ["Si", 0.6667, 0.1667, 0.4442], ["Si", 0.8333, 0.5, 0.4442], ["Si", 0.0, 0.8333, 0.4442], ["Si", 0.0, 0.3333, 0.4442], ["C", 1.0, 0.5, 0.4302], ["C", 0.1667, 0.8333, 0.4302], ["C", 0.0, 0.0, 0.4302], ["C", 0.1667, 0.3333, 0.4302], ["C", 0.3333, 0.6667, 0.4302], ["C", 0.3333, 0.1667, 0.4302], ["C", 0.5, 0.5, 0.4302], ["C", 0.6667, 0.8333, 0.4302], ["C", 0.5, 1.0, 0.4302], ["C", 0.6667, 0.3333, 0.4302], ["C", 0.8333, 0.6667, 0.4302], ["C", 0.8333, 0.1667, 0.4302], ["Si", 1.0, 0.5, 0.3879], ["Si", 0.1667, 0.8333, 0.3879], ["Si", 0.0, 0.0, 0.3879], ["Si", 0.1667, 0.3333, 0.3879], ["Si", 0.3333, 0.6667, 0.3879], ["Si", 0.3333, 0.1667, 0.3879], ["Si", 0.5, 0.5, 0.3879], ["Si", 0.6667, 0.8333, 0.3879], ["Si", 0.5, 1.0, 0.3879], ["Si", 0.6667, 0.3333, 0.3879], ["Si", 0.8333, 0.6667, 0.3879], ["Si", 0.8333, 0.1667, 0.3879], ["C", 0.1667, 0.6667, 0.3737], ["C", 0.3333, 0.0, 0.3737], ["C", 0.1667, 0.1667, 0.3737], ["C", 0.3333, 0.5, 0.3737], ["C", 0.5, 0.8333, 0.3737], ["C", 0.5, 0.3333, 0.3737], ["C", 0.6667, 0.6667, 0.3737], ["C", 0.8333, 0.0, 0.3737], ["C", 0.6667, 0.1667, 0.3737], ["C", 0.8333, 0.5, 0.3737], ["C", 0.0, 0.8333, 0.3737], ["C", 0.0, 0.3333, 0.3737], ["H", 0.1667, 0.6667, 0.3498], ["H", 0.3333, 0.0, 0.3498], ["H", 0.1667, 0.1667, 0.3498], ["H", 0.3333, 0.5, 0.3498], ["H", 0.5, 0.8333, 0.3498], ["H", 0.5, 0.3333, 0.3498], ["H", 0.6667, 0.6667, 0.3498], ["H", 0.8333, 0.0, 0.3498], ["H", 0.6667, 0.1667, 0.3498], ["H", 0.8333, 0.5, 0.3498], ["H", 0.0, 0.8333, 0.3498], ["H", 0.0, 0.3333, 0.3498], ["Si", 0.0063, 0.504, 0.9996], ["Si", 0.1699, 0.8391, 0.0012], ["Si", 0.0021, 0.0071, 0.0014], ["Si", 0.1692, 0.3392, 0.9998], ["Si", 0.3384, 0.6775, 0.9984], ["Si", 0.3337, 0.1698, 0.0013], ["Si", 0.5059, 0.5026, 0.9981], ["Si", 0.67, 0.8374, 1.0], ["Si", 0.4995, 0.0058, 0.0002], ["Si", 0.6717, 0.3362, 0.0013], ["Si", 0.8344, 0.669, 0.9999], ["Si", 0.8331, 0.1686, 0.0008], ["C", 0.1697, 0.671, 0.0142], ["C", 0.335, 0.0044, 0.015], ["C", 0.1691, 0.1727, 0.0146], ["C", 0.3381, 0.5067, 0.0118], ["C", 0.5036, 0.84, 0.0133], ["C", 0.5029, 0.3356, 0.0138], ["C", 0.6677, 0.6694, 0.0139], ["C", 0.8353, 0.004, 0.0148], ["C", 0.6678, 0.1688, 0.0143], ["C", 0.8381, 0.5031, 0.0141], ["C", 0.0011, 0.8379, 0.0134], ["C", 0.001, 0.3357, 0.0136], ["Si", 0.1672, 0.6671, 0.0563], ["Si", 0.3338, 0.0006, 0.0569], ["Si", 0.167, 0.1678, 0.0567], ["Si", 0.3346, 0.5016, 0.0554], ["Si", 0.5003, 0.8343, 0.056], ["Si", 0.5006, 0.334, 0.0563], ["Si", 0.6664, 0.6669, 0.0561], ["Si", 0.8336, 0.0005, 0.0568], ["Si", 0.6667, 0.1668, 0.0567], ["Si", 0.8344, 0.5006, 0.0564], ["Si", 0.9998, 0.8339, 0.0563], ["Si", 0.0002, 0.3338, 0.0562], ["C", 0.1667, 0.5, 0.0703], ["C", 0.3333, 0.8333, 0.0703], ["C", 0.1667, 1.0, 0.0703], ["C", 0.3333, 0.3333, 0.0703], ["C", 0.5, 0.6667, 0.0703], ["C", 0.5, 0.1667, 0.0703], ["C", 0.6667, 0.5, 0.0703], ["C", 0.8333, 0.8333, 0.0703], ["C", 0.6667, 1.0, 0.0703], ["C", 0.8333, 0.3333, 0.0703], ["C", 0.0, 0.6667, 0.0703], ["C", 0.0, 0.1667, 0.0703], ["Si", 0.1667, 0.5, 0.1127], ["Si", 0.3333, 0.8333, 0.1127], ["Si", 0.1667, 1.0, 0.1127], ["Si", 0.3333, 0.3333, 0.1127], ["Si", 0.5, 0.6667, 0.1127], ["Si", 0.5, 0.1667, 0.1127], ["Si", 0.6667, 0.5, 0.1127], ["Si", 0.8333, 0.8333, 0.1127], ["Si", 0.6667, 1.0, 0.1127], ["Si", 0.8333, 0.3333, 0.1127], ["Si", 0.0, 0.6667, 0.1127], ["Si", 0.0, 0.1667, 0.1127], ["C", 0.1667, 0.6667, 0.1268], ["C", 0.3333, 0.0, 0.1268], ["C", 0.1667, 0.1667, 0.1268], ["C", 0.3333, 0.5, 0.1268], ["C", 0.5, 0.8333, 0.1268], ["C", 0.5, 0.3333, 0.1268], ["C", 0.6667, 0.6667, 0.1268], ["C", 0.8333, 0.0, 0.1268], ["C", 0.6667, 0.1667, 0.1268], ["C", 0.8333, 0.5, 0.1268], ["C", 0.0, 0.8333, 0.1268], ["C", 0.0, 0.3333, 0.1268], ["Si", 0.1667, 0.6667, 0.169], ["Si", 0.3333, 0.0, 0.169], ["Si", 0.1667, 0.1667, 0.169], ["Si", 0.3333, 0.5, 0.169], ["Si", 0.5, 0.8333, 0.169], ["Si", 0.5, 0.3333, 0.169], ["Si", 0.6667, 0.6667, 0.169], ["Si", 0.8333, 0.0, 0.169], ["Si", 0.6667, 0.1667, 0.169], ["Si", 0.8333, 0.5, 0.169], ["Si", 0.0, 0.8333, 0.169], ["Si", 0.0, 0.3333, 0.169], ["C", 1.0, 0.5, 0.183], ["C", 0.1667, 0.8333, 0.183], ["C", 0.0, 0.0, 0.183], ["C", 0.1667, 0.3333, 0.183], ["C", 0.3333, 0.6667, 0.183], ["C", 0.3333, 0.1667, 0.183], ["C", 0.5, 0.5, 0.183], ["C", 0.6667, 0.8333, 0.183], ["C", 0.5, 1.0, 0.183], ["C", 0.6667, 0.3333, 0.183], ["C", 0.8333, 0.6667, 0.183], ["C", 0.8333, 0.1667, 0.183], ["Si", 1.0, 0.5, 0.2254], ["Si", 0.1667, 0.8333, 0.2254], ["Si", 0.0, 0.0, 0.2254], ["Si", 0.1667, 0.3333, 0.2254], ["Si", 0.3333, 0.6667, 0.2254], ["Si", 0.3333, 0.1667, 0.2254], ["Si", 0.5, 0.5, 0.2254], ["Si", 0.6667, 0.8333, 0.2254], ["Si", 0.5, 1.0, 0.2254], ["Si", 0.6667, 0.3333, 0.2254], ["Si", 0.8333, 0.6667, 0.2254], ["Si", 0.8333, 0.1667, 0.2254], ["C", 0.1667, 0.6667, 0.2395], ["C", 0.3333, 0.0, 0.2395], ["C", 0.1667, 0.1667, 0.2395], ["C", 0.3333, 0.5, 0.2395], ["C", 0.5, 0.8333, 0.2395], ["C", 0.5, 0.3333, 0.2395], ["C", 0.6667, 0.6667, 0.2395], ["C", 0.8333, 0.0, 0.2395], ["C", 0.6667, 0.1667, 0.2395], ["C", 0.8333, 0.5, 0.2395], ["C", 0.0, 0.8333, 0.2395], ["C", 0.0, 0.3333, 0.2395], ["H", 0.1667, 0.6667, 0.2634], ["H", 0.3333, 0.0, 0.2634], ["H", 0.1667, 0.1667, 0.2634], ["H", 0.3333, 0.5, 0.2634], ["H", 0.5, 0.8333, 0.2634], ["H", 0.5, 0.3333, 0.2634], ["H", 0.6667, 0.6667, 0.2634], ["H", 0.8333, 0.0, 0.2634], ["H", 0.6667, 0.1667, 0.2634], ["H", 0.8333, 0.5, 0.2634], ["H", 0.0, 0.8333, 0.2634], ["H", 0.0, 0.3333, 0.2634], ["O", 0.782, 0.4811, 0.8177], ["O", 0.0003, 0.03, 0.9639], ["O", 0.5016, 0.7172, 0.6976], ["O", 0.1487, 0.8155, 0.6483], ["Al", 0.0716, 0.3036, 0.8311], ["O", 0.0192, 0.427, 0.8235], ["Al", 0.0991, 0.6448, 0.6805], ["Al", 0.5428, 0.6312, 0.7253], ["O", 0.6162, 0.2632, 0.7599], ["O", 0.3005, 0.8529, 0.9162], ["O", 0.0076, 0.6852, 0.9185], ["O", 0.8175, 0.1836, 0.6508], ["O", 0.0971, 0.2341, 0.9155], ["O", 0.6176, 0.742, 0.7576], ["Al", 0.81, 0.2247, 0.8804], ["O", 0.4859, 0.3801, 0.8673], ["Al", 0.1891, 0.1586, 0.6738], ["Al", 0.4288, 0.3919, 0.8319], ["O", 0.8401, 0.6444, 0.768], ["O", 0.0176, 0.0281, 0.6506], ["O", 0.53, 0.7831, 0.9035], ["O", 0.6477, 0.5537, 0.7056], ["O", 0.8358, 0.2789, 0.7092], ["Al", 0.4692, 0.1859, 0.7334], ["Al", 0.5373, 0.712, 0.7961], ["O", 0.691, 0.2842, 0.8639], ["O", 0.9195, 0.376, 0.9072], ["Al", 0.8328, 0.0037, 0.9473], ["Al", 0.0109, 0.8198, 0.7791], ["Al", 0.7575, 0.0545, 0.8218], ["O", 0.9696, 0.4433, 0.7562], ["O", 0.5706, 0.263, 0.7012], ["O", 0.2076, 0.0173, 0.6961], ["Al", 0.2901, 0.9594, 0.6687], ["O", 0.3625, 0.4929, 0.7347], ["O", 0.825, 0.6505, 0.9641], ["Al", 0.5104, 0.8511, 0.672], ["O", 0.1892, 0.0366, 0.9179], ["O", 0.3575, 0.6912, 0.6491], ["Al", 0.7542, 0.6205, 0.8031], ["Al", 0.2469, 0.2924, 0.7325], ["O", 0.8163, 0.1556, 0.9632], ["O", 0.5003, 0.1817, 0.9178], ["O", 0.7166, 0.4709, 0.9094], ["O", 0.4948, 0.0312, 0.9631], ["O", 0.2482, 0.3391, 0.828], ["O", 0.2762, 0.8149, 0.6939], ["Al", 0.6522, 0.2933, 0.8239], ["O", 0.3283, 0.1982, 0.7539], ["O", 0.1515, 0.0061, 0.8026], ["O", 0.6876, 0.8553, 0.9638], ["O", 0.9472, 0.1164, 0.8158], ["Al", 0.005, 0.9868, 0.8237], ["O", 0.2019, 0.5734, 0.9175], ["Al", 0.3343, 0.022, 0.9375], ["O", 0.1632, 0.3293, 0.9629], ["Al", 0.6724, 0.9425, 0.8937], ["Al", 0.5738, 0.3183, 0.889], ["O", 0.6346, 0.0175, 0.691], ["O", 0.6535, 0.3259, 0.6523], ["O", 0.9441, 0.6288, 0.7003], ["Al", 0.6831, 0.5007, 0.9468], ["O", 0.9786, 0.6241, 0.8631], ["O", 0.3204, 0.1377, 0.6489], ["O", 0.3394, 0.7052, 0.9623], ["Al", 0.6404, 0.173, 0.9412], ["O", 0.3464, 0.3129, 0.6954], ["Y", 0.3112, 0.509, 0.6796], ["O", 0.7657, 0.0849, 0.7568], ["O", 0.1838, 0.847, 0.9648], ["O", 0.6815, 0.3369, 0.9636], ["O", 0.1291, 0.8708, 0.7462], ["O", 0.4502, 0.0121, 0.7377], ["O", 0.2578, 0.7066, 0.7554], ["O", 0.4575, 0.9773, 0.6497], ["O", 0.312, 0.1557, 0.9645], ["O", 0.8175, 0.6724, 0.6497], ["Al", 0.0503, 0.9602, 0.723], ["O", 0.1001, 0.7241, 0.8041], ["Al", 0.2777, 0.8528, 0.7321], ["Y", 0.8027, 0.468, 0.7357], ["O", 0.4693, 0.2584, 0.8141], ["Al", 0.7742, 0.9223, 0.765], ["Al", 0.0814, 0.3934, 0.9299], ["O", 0.6879, 0.8926, 0.8018], ["Al", 0.8252, 0.6873, 0.6876], ["O", 0.041, 0.9979, 0.8627], ["Al", 0.9162, 0.2627, 0.7425], ["Al", 0.9022, 0.5299, 0.8971], ["Al", 0.5352, 0.3824, 0.6783], ["Al", 0.3755, 0.7307, 0.9223], ["O", 0.107, 0.3223, 0.7488], ["O", 0.5669, 0.57, 0.8111], ["O", 0.6633, 0.8583, 0.6498], ["Al", 0.5883, 0.0882, 0.7704], ["O", 0.5266, 0.4922, 0.962], ["O", 0.077, 0.141, 0.7091], ["Y", 0.1173, 0.853, 0.8858], ["O", 0.9449, 0.9416, 0.7593], ["O", 0.7138, 0.0322, 0.8595], ["O", 0.9748, 0.2324, 0.8667], ["Al", 0.3309, 0.1129, 0.791], ["Al", 0.6976, 0.2052, 0.6806], ["Al", 0.9806, 0.5633, 0.8257], ["O", 0.4963, 0.4829, 0.6509], ["O", 0.7001, 0.1065, 0.9114], ["Al", 0.1675, 0.1619, 0.943], ["O", 0.3862, 0.7117, 0.8078], ["O", 0.1767, 0.311, 0.651], ["Al", 0.1594, 0.5172, 0.7432], ["O", 0.3957, 0.9821, 0.7913], ["O", 0.032, 0.5103, 0.9627], ["O", 0.1519, 0.538, 0.7041], ["O", 0.6805, 0.1564, 0.8075], ["O", 0.8469, 0.9766, 0.9084], ["Al", 0.2842, 0.7804, 0.793], ["Y", 0.8452, 0.0282, 0.6813], ["Al", 0.0044, 0.1066, 0.8868], ["O", 0.8794, 0.8566, 0.7031], ["O", 0.0308, 0.52, 0.6505], ["O", 0.8884, 0.8004, 0.814], ["Al", 0.1404, 0.686, 0.9423]]}, "structure_after_r2scan": {"lattice_angstrom": [[9.228, 5.328, 0.0], [-9.228, 5.328, 0.0], [0.0, 0.0, 44.689]], "sites_fractional": [["Si", 0.0042, 0.5009, 0.6146], ["Si", 0.1575, 0.8245, 0.6114], ["Si", 0.001, 0.0012, 0.6136], ["Si", 0.1644, 0.3251, 0.6141], ["Si", 0.335, 0.6686, 0.6124], ["Si", 0.3297, 0.1592, 0.6117], ["Si", 0.4982, 0.495, 0.614], ["Si", 0.665, 0.8348, 0.6131], ["Si", 0.4898, 0.9937, 0.6125], ["Si", 0.6642, 0.3309, 0.6146], ["Si", 0.8282, 0.665, 0.614], ["Si", 0.8287, 0.1684, 0.6143], ["C", 0.1668, 0.6642, 0.5982], ["C", 0.3268, 0.9938, 0.5979], ["C", 0.1664, 0.1638, 0.5983], ["C", 0.3309, 0.4968, 0.6005], ["C", 0.4995, 0.8337, 0.5983], ["C", 0.4981, 0.3294, 0.5996], ["C", 0.6621, 0.6648, 0.5998], ["C", 0.8334, 0.0018, 0.6001], ["C", 0.6604, 0.1633, 0.6001], ["C", 0.8327, 0.498, 0.6008], ["C", 0.9943, 0.8313, 0.5992], ["C", 0.9991, 0.3311, 0.6004], ["Si", 0.1667, 0.666, 0.5566], ["Si", 0.3322, 0.9988, 0.5563], ["Si", 0.1664, 0.1662, 0.5566], ["Si", 0.3327, 0.4993, 0.5575], ["Si", 0.5, 0.8336, 0.5566], ["Si", 0.5, 0.3328, 0.5571], ["Si", 0.6656, 0.6663, 0.5573], ["Si", 0.8337, 0.0006, 0.5574], ["Si", 0.6655, 0.1661, 0.5573], ["Si", 0.8332, 0.4995, 0.5578], ["Si", 0.9987, 0.8331, 0.557], ["Si", 0.0001, 0.333, 0.5577], ["C", 0.1667, 0.5, 0.5429], ["C", 0.3333, 0.8333, 0.5429], ["C", 0.1667, 1.0, 0.5429], ["C", 0.3333, 0.3333, 0.5429], ["C", 0.5, 0.6667, 0.5429], ["C", 0.5, 0.1667, 0.5429], ["C", 0.6667, 0.5, 0.5429], ["C", 0.8333, 0.8333, 0.5429], ["C", 0.6667, 1.0, 0.5429], ["C", 0.8333, 0.3333, 0.5429], ["C", 0.0, 0.6667, 0.5429], ["C", 0.0, 0.1667, 0.5429], ["Si", 0.1667, 0.5, 0.5005], ["Si", 0.3333, 0.8333, 0.5005], ["Si", 0.1667, 1.0, 0.5005], ["Si", 0.3333, 0.3333, 0.5005], ["Si", 0.5, 0.6667, 0.5005], ["Si", 0.5, 0.1667, 0.5005], ["Si", 0.6667, 0.5, 0.5005], ["Si", 0.8333, 0.8333, 0.5005], ["Si", 0.6667, 1.0, 0.5005], ["Si", 0.8333, 0.3333, 0.5005], ["Si", 0.0, 0.6667, 0.5005], ["Si", 0.0, 0.1667, 0.5005], ["C", 0.1667, 0.6667, 0.4864], ["C", 0.3333, 0.0, 0.4864], ["C", 0.1667, 0.1667, 0.4864], ["C", 0.3333, 0.5, 0.4864], ["C", 0.5, 0.8333, 0.4864], ["C", 0.5, 0.3333, 0.4864], ["C", 0.6667, 0.6667, 0.4864], ["C", 0.8333, 0.0, 0.4864], ["C", 0.6667, 0.1667, 0.4864], ["C", 0.8333, 0.5, 0.4864], ["C", 0.0, 0.8333, 0.4864], ["C", 0.0, 0.3333, 0.4864], ["Si", 0.1667, 0.6667, 0.4442], ["Si", 0.3333, 0.0, 0.4442], ["Si", 0.1667, 0.1667, 0.4442], ["Si", 0.3333, 0.5, 0.4442], ["Si", 0.5, 0.8333, 0.4442], ["Si", 0.5, 0.3333, 0.4442], ["Si", 0.6667, 0.6667, 0.4442], ["Si", 0.8333, 0.0, 0.4442], ["Si", 0.6667, 0.1667, 0.4442], ["Si", 0.8333, 0.5, 0.4442], ["Si", 0.0, 0.8333, 0.4442], ["Si", 0.0, 0.3333, 0.4442], ["C", 1.0, 0.5, 0.4302], ["C", 0.1667, 0.8333, 0.4302], ["C", 0.0, 0.0, 0.4302], ["C", 0.1667, 0.3333, 0.4302], ["C", 0.3333, 0.6667, 0.4302], ["C", 0.3333, 0.1667, 0.4302], ["C", 0.5, 0.5, 0.4302], ["C", 0.6667, 0.8333, 0.4302], ["C", 0.5, 1.0, 0.4302], ["C", 0.6667, 0.3333, 0.4302], ["C", 0.8333, 0.6667, 0.4302], ["C", 0.8333, 0.1667, 0.4302], ["Si", 1.0, 0.5, 0.3879], ["Si", 0.1667, 0.8333, 0.3879], ["Si", 0.0, 0.0, 0.3879], ["Si", 0.1667, 0.3333, 0.3879], ["Si", 0.3333, 0.6667, 0.3879], ["Si", 0.3333, 0.1667, 0.3879], ["Si", 0.5, 0.5, 0.3879], ["Si", 0.6667, 0.8333, 0.3879], ["Si", 0.5, 1.0, 0.3879], ["Si", 0.6667, 0.3333, 0.3879], ["Si", 0.8333, 0.6667, 0.3879], ["Si", 0.8333, 0.1667, 0.3879], ["C", 0.1667, 0.6667, 0.3737], ["C", 0.3333, 0.0, 0.3737], ["C", 0.1667, 0.1667, 0.3737], ["C", 0.3333, 0.5, 0.3737], ["C", 0.5, 0.8333, 0.3737], ["C", 0.5, 0.3333, 0.3737], ["C", 0.6667, 0.6667, 0.3737], ["C", 0.8333, 0.0, 0.3737], ["C", 0.6667, 0.1667, 0.3737], ["C", 0.8333, 0.5, 0.3737], ["C", 0.0, 0.8333, 0.3737], ["C", 0.0, 0.3333, 0.3737], ["H", 0.1667, 0.6667, 0.3498], ["H", 0.3333, 0.0, 0.3498], ["H", 0.1667, 0.1667, 0.3498], ["H", 0.3333, 0.5, 0.3498], ["H", 0.5, 0.8333, 0.3498], ["H", 0.5, 0.3333, 0.3498], ["H", 0.6667, 0.6667, 0.3498], ["H", 0.8333, 0.0, 0.3498], ["H", 0.6667, 0.1667, 0.3498], ["H", 0.8333, 0.5, 0.3498], ["H", 0.0, 0.8333, 0.3498], ["H", 0.0, 0.3333, 0.3498], ["Si", 0.0058, 0.5025, 0.9997], ["Si", 0.1698, 0.8372, 0.001], ["Si", 0.0018, 0.005, 0.0013], ["Si", 0.1685, 0.3369, 0.9994], ["Si", 0.3374, 0.6749, 0.9983], ["Si", 0.3334, 0.1676, 0.0012], ["Si", 0.5061, 0.5006, 0.9977], ["Si", 0.6696, 0.8353, 0.9997], ["Si", 0.4991, 0.0036, 0.0003], ["Si", 0.6712, 0.334, 0.0013], ["Si", 0.834, 0.6668, 0.9996], ["Si", 0.8327, 0.167, 0.0007], ["C", 0.1696, 0.6696, 0.0142], ["C", 0.3345, 0.0025, 0.015], ["C", 0.1688, 0.171, 0.0145], ["C", 0.3378, 0.5046, 0.0114], ["C", 0.503, 0.8377, 0.0132], ["C", 0.5024, 0.3337, 0.0137], ["C", 0.6677, 0.668, 0.0137], ["C", 0.8351, 0.0023, 0.0147], ["C", 0.6676, 0.1671, 0.0144], ["C", 0.8375, 0.5015, 0.014], ["C", 0.001, 0.8361, 0.0132], ["C", 0.0008, 0.3339, 0.0135], ["Si", 0.1671, 0.6669, 0.0563], ["Si", 0.3336, 0.0003, 0.0568], ["Si", 0.1669, 0.1676, 0.0566], ["Si", 0.3346, 0.5013, 0.0552], ["Si", 0.5003, 0.8339, 0.0559], ["Si", 0.5004, 0.3336, 0.0562], ["Si", 0.6663, 0.6666, 0.0559], ["Si", 0.8335, 0.0003, 0.0566], ["Si", 0.6667, 0.1665, 0.0567], ["Si", 0.8343, 0.5003, 0.0563], ["Si", 0.9996, 0.8335, 0.0561], ["Si", 0.0, 0.3334, 0.0561], ["C", 0.1667, 0.5, 0.0703], ["C", 0.3333, 0.8333, 0.0703], ["C", 0.1667, 1.0, 0.0703], ["C", 0.3333, 0.3333, 0.0703], ["C", 0.5, 0.6667, 0.0703], ["C", 0.5, 0.1667, 0.0703], ["C", 0.6667, 0.5, 0.0703], ["C", 0.8333, 0.8333, 0.0703], ["C", 0.6667, 1.0, 0.0703], ["C", 0.8333, 0.3333, 0.0703], ["C", 0.0, 0.6667, 0.0703], ["C", 0.0, 0.1667, 0.0703], ["Si", 0.1667, 0.5, 0.1127], ["Si", 0.3333, 0.8333, 0.1127], ["Si", 0.1667, 1.0, 0.1127], ["Si", 0.3333, 0.3333, 0.1127], ["Si", 0.5, 0.6667, 0.1127], ["Si", 0.5, 0.1667, 0.1127], ["Si", 0.6667, 0.5, 0.1127], ["Si", 0.8333, 0.8333, 0.1127], ["Si", 0.6667, 1.0, 0.1127], ["Si", 0.8333, 0.3333, 0.1127], ["Si", 0.0, 0.6667, 0.1127], ["Si", 0.0, 0.1667, 0.1127], ["C", 0.1667, 0.6667, 0.1268], ["C", 0.3333, 0.0, 0.1268], ["C", 0.1667, 0.1667, 0.1268], ["C", 0.3333, 0.5, 0.1268], ["C", 0.5, 0.8333, 0.1268], ["C", 0.5, 0.3333, 0.1268], ["C", 0.6667, 0.6667, 0.1268], ["C", 0.8333, 0.0, 0.1268], ["C", 0.6667, 0.1667, 0.1268], ["C", 0.8333, 0.5, 0.1268], ["C", 0.0, 0.8333, 0.1268], ["C", 0.0, 0.3333, 0.1268], ["Si", 0.1667, 0.6667, 0.169], ["Si", 0.3333, 0.0, 0.169], ["Si", 0.1667, 0.1667, 0.169], ["Si", 0.3333, 0.5, 0.169], ["Si", 0.5, 0.8333, 0.169], ["Si", 0.5, 0.3333, 0.169], ["Si", 0.6667, 0.6667, 0.169], ["Si", 0.8333, 0.0, 0.169], ["Si", 0.6667, 0.1667, 0.169], ["Si", 0.8333, 0.5, 0.169], ["Si", 0.0, 0.8333, 0.169], ["Si", 0.0, 0.3333, 0.169], ["C", 1.0, 0.5, 0.183], ["C", 0.1667, 0.8333, 0.183], ["C", 0.0, 0.0, 0.183], ["C", 0.1667, 0.3333, 0.183], ["C", 0.3333, 0.6667, 0.183], ["C", 0.3333, 0.1667, 0.183], ["C", 0.5, 0.5, 0.183], ["C", 0.6667, 0.8333, 0.183], ["C", 0.5, 1.0, 0.183], ["C", 0.6667, 0.3333, 0.183], ["C", 0.8333, 0.6667, 0.183], ["C", 0.8333, 0.1667, 0.183], ["Si", 1.0, 0.5, 0.2254], ["Si", 0.1667, 0.8333, 0.2254], ["Si", 0.0, 0.0, 0.2254], ["Si", 0.1667, 0.3333, 0.2254], ["Si", 0.3333, 0.6667, 0.2254], ["Si", 0.3333, 0.1667, 0.2254], ["Si", 0.5, 0.5, 0.2254], ["Si", 0.6667, 0.8333, 0.2254], ["Si", 0.5, 1.0, 0.2254], ["Si", 0.6667, 0.3333, 0.2254], ["Si", 0.8333, 0.6667, 0.2254], ["Si", 0.8333, 0.1667, 0.2254], ["C", 0.1667, 0.6667, 0.2395], ["C", 0.3333, 0.0, 0.2395], ["C", 0.1667, 0.1667, 0.2395], ["C", 0.3333, 0.5, 0.2395], ["C", 0.5, 0.8333, 0.2395], ["C", 0.5, 0.3333, 0.2395], ["C", 0.6667, 0.6667, 0.2395], ["C", 0.8333, 0.0, 0.2395], ["C", 0.6667, 0.1667, 0.2395], ["C", 0.8333, 0.5, 0.2395], ["C", 0.0, 0.8333, 0.2395], ["C", 0.0, 0.3333, 0.2395], ["H", 0.1667, 0.6667, 0.2634], ["H", 0.3333, 0.0, 0.2634], ["H", 0.1667, 0.1667, 0.2634], ["H", 0.3333, 0.5, 0.2634], ["H", 0.5, 0.8333, 0.2634], ["H", 0.5, 0.3333, 0.2634], ["H", 0.6667, 0.6667, 0.2634], ["H", 0.8333, 0.0, 0.2634], ["H", 0.6667, 0.1667, 0.2634], ["H", 0.8333, 0.5, 0.2634], ["H", 0.0, 0.8333, 0.2634], ["H", 0.0, 0.3333, 0.2634], ["O", 0.7827, 0.4696, 0.8178], ["O", 0.9994, 0.0268, 0.9637], ["O", 0.5009, 0.7108, 0.6977], ["O", 0.1478, 0.8128, 0.6479], ["Al", 0.0709, 0.2909, 0.8311], ["O", 0.0167, 0.4128, 0.8234], ["Al", 0.0965, 0.6351, 0.6807], ["Al", 0.5401, 0.6224, 0.7252], ["O", 0.6162, 0.2521, 0.7598], ["O", 0.3036, 0.8469, 0.9162], ["O", 0.0113, 0.6771, 0.9184], ["O", 0.8163, 0.1777, 0.6508], ["O", 0.1017, 0.2272, 0.9148], ["O", 0.6156, 0.7302, 0.7577], ["Al", 0.8104, 0.2139, 0.8806], ["O", 0.4887, 0.3709, 0.867], ["Al", 0.1858, 0.1508, 0.6735], ["Al", 0.4288, 0.3804, 0.8318], ["O", 0.8398, 0.6325, 0.768], ["O", 0.0153, 0.0237, 0.6503], ["O", 0.529, 0.7719, 0.9027], ["O", 0.6438, 0.5442, 0.7052], ["O", 0.833, 0.2695, 0.7095], ["Al", 0.4695, 0.1765, 0.7334], ["Al", 0.5364, 0.7001, 0.7962], ["O", 0.6921, 0.2738, 0.8641], ["O", 0.9213, 0.366, 0.9074], ["Al", 0.832, 0.0005, 0.9474], ["Al", 0.0095, 0.808, 0.7788], ["Al", 0.7571, 0.0432, 0.8218], ["O", 0.9709, 0.4347, 0.7557], ["O", 0.5687, 0.2548, 0.7011], ["O", 0.2043, 0.0084, 0.6958], ["Al", 0.2883, 0.9524, 0.6686], ["O", 0.3581, 0.4841, 0.7343], ["O", 0.8246, 0.6472, 0.9637], ["Al", 0.5082, 0.8438, 0.6719], ["O", 0.1896, 0.0283, 0.9178], ["O", 0.3569, 0.6852, 0.6491], ["Al", 0.7545, 0.6088, 0.8031], ["Al", 0.2446, 0.2818, 0.7323], ["O", 0.8141, 0.1518, 0.9631], ["O", 0.5019, 0.175, 0.9179], ["O", 0.72, 0.4644, 0.9094], ["O", 0.4949, 0.0274, 0.9632], ["O", 0.2472, 0.325, 0.8281], ["O", 0.2729, 0.8057, 0.6936], ["Al", 0.6525, 0.2823, 0.824], ["O", 0.3283, 0.1882, 0.7538], ["O", 0.1506, 0.9944, 0.8023], ["O", 0.6865, 0.852, 0.9636], ["O", 0.9467, 0.1039, 0.8159], ["Al", 0.0051, 0.9749, 0.8237], ["O", 0.2036, 0.565, 0.9174], ["Al", 0.3352, 0.0157, 0.9378], ["O", 0.1617, 0.3242, 0.9625], ["Al", 0.6719, 0.9329, 0.8938], ["Al", 0.5766, 0.311, 0.8891], ["O", 0.6323, 0.0102, 0.6908], ["O", 0.6515, 0.3207, 0.6521], ["O", 0.9405, 0.6186, 0.7], ["Al", 0.6842, 0.496, 0.9467], ["O", 0.9816, 0.613, 0.8631], ["O", 0.318, 0.1324, 0.6487], ["O", 0.3369, 0.7008, 0.9621], ["Al", 0.6423, 0.1672, 0.9415], ["O", 0.3436, 0.3039, 0.6953], ["Y", 0.3103, 0.5017, 0.6792], ["O", 0.764, 0.0733, 0.7567], ["O", 0.1853, 0.8439, 0.9645], ["O", 0.6812, 0.3327, 0.9635], ["O", 0.1263, 0.8591, 0.7456], ["O", 0.4481, 0.0019, 0.7377], ["O", 0.2579, 0.6973, 0.7549], ["O", 0.4552, 0.9711, 0.6496], ["O", 0.3119, 0.1512, 0.9643], ["O", 0.8161, 0.6671, 0.6496], ["Al", 0.0472, 0.95, 0.7228], ["O", 0.0991, 0.711, 0.8037], ["Al", 0.2761, 0.8429, 0.7319], ["Y", 0.8027, 0.4574, 0.7355], ["O", 0.4694, 0.2465, 0.8141], ["Al", 0.7727, 0.9105, 0.7651], ["Al", 0.0842, 0.3849, 0.9291], ["O", 0.6865, 0.881, 0.8019], ["Al", 0.8216, 0.6775, 0.6875], ["O", 0.0404, 0.9856, 0.8629], ["Al", 0.9157, 0.2533, 0.7427], ["Al", 0.9056, 0.5211, 0.8973], ["Al", 0.532, 0.3736, 0.6779], ["Al", 0.376, 0.7222, 0.922], ["O", 0.1054, 0.3107, 0.7489], ["O", 0.5667, 0.558, 0.8109], ["O", 0.6611, 0.8535, 0.6495], ["Al", 0.5885, 0.0775, 0.7701], ["O", 0.5277, 0.4892, 0.9617], ["O", 0.0747, 0.1318, 0.7089], ["Y", 0.1196, 0.8436, 0.8858], ["O", 0.943, 0.9298, 0.7592], ["O", 0.7139, 0.022, 0.8596], ["O", 0.9745, 0.221, 0.8668], ["Al", 0.3303, 0.1011, 0.791], ["Al", 0.6963, 0.1979, 0.6805], ["Al", 0.9811, 0.5513, 0.8256], ["O", 0.4936, 0.476, 0.6508], ["O", 0.6984, 0.0963, 0.9116], ["Al", 0.1676, 0.1546, 0.9428], ["O", 0.3839, 0.6982, 0.8076], ["O", 0.175, 0.3056, 0.6508], ["Al", 0.1614, 0.5068, 0.7428], ["O", 0.3941, 0.9695, 0.7914], ["O", 0.0328, 0.5091, 0.9632], ["O", 0.1497, 0.5284, 0.7039], ["O", 0.6793, 0.1445, 0.8076], ["O", 0.8477, 0.9708, 0.9087], ["Al", 0.2828, 0.7679, 0.7927], ["Y", 0.8421, 0.0193, 0.6811], ["Al", 0.0062, 0.0964, 0.8868], ["O", 0.876, 0.847, 0.7029], ["O", 0.0307, 0.5153, 0.6502], ["O", 0.8888, 0.7891, 0.8139], ["Al", 0.1447, 0.6808, 0.9428]]}, "definitions": "The barrier for holes is the channel's valence edge less the insulator's, and that for electrons is the insulator's conduction edge less the channel's. By our own rule, the glass's valence edge passes over one filled level for every 20 anions, which in oxides usually puts it 0.2 to 0.7 eV under the highest, and with nitrogen can put it further. Its conduction edge passes over up to as many empty levels that are spread over fewer than ten atoms.", "run_times": ["r²SCAN and HSE06 on the channel's crystal (8 atoms): 8 s on 16 vCPUs (Intel Xeon).", "melt, quench and vibrations of the glass with PET-MAD, 6 runs (120 atoms): 1,290 to 1,602 s each on 4 vCPUs (Intel Xeon).", "r²SCAN relaxation of the glass in the DFT code, 6 runs (120 atoms): 128 to 296 s each on 16 vCPUs (AMD EPYC, Intel Xeon).", "levels of the glass in the DFT code, once with HSE06 and twice with dielectric-dependent PBE0, 6 runs (120 atoms): 147 to 430 s each on 16 vCPUs (AMD EPYC, Intel Xeon).", "melt and quench of the insulator on the channel with PET-MAD, 10 runs (290 atoms): 771 to 1,997 s each on 16 vCPUs (AMD EPYC, Intel Xeon).", "r²SCAN relaxation of the stack in the DFT code, 10 runs (386 atoms): 148 to 432 s each on 16 vCPUs (AMD EPYC, Intel Xeon)."]}